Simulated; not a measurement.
{"formula": "LiLa4CoO8", "space_group": "Cmmm", "property": "Bader charges", "method": {"name": "r²SCAN+U (U = 2.3 eV on Co), with Bader's analysis of the density", "program": "our DFT code", "known_error": "In our tests on over 100 crystals, our DFT code's and VASP's mean charges of an element differed by 0.01 e in the median, and by about 0.3 e at most, in perchlorates, where our DFT code's match a calculation with all the electrons."}, "notes": ["Sites are numbered by element in the order of the structure's list, and are given only where an element's atoms differ by 0.05 e or more.", "A Bader charge is not an oxidation state: in a salt it's usually smaller, and in an alloy it also counts how the atoms share the space.", "Our own script averages the atoms' charges, and gives any maximum of the density on a bond between two like atoms of a non-metal or metalloid to those atoms.", "The remaining notes are on the crystal's structure and ground state.", "In our tests on oxides, the gap in r²SCAN with a U missed measured ones by 0.5 eV on average, and was about as often too wide as too narrow.", "r²SCAN+U can choose the wrong magnetic order, or give one to a crystal that really has none."], "values": {"mean_charges_e": {"Li": 0.89, "La": 2.11, "Co": 1.46, "O": -1.35}, "charges_of_unlike_sites_e": {"O1": -1.41, "O2": -1.39, "O3": -1.29}, "mean_basin_volumes_Å3": {"Li": 2.6, "La": 17.6, "Co": 7.4, "O": 12.7}}, "structure": {"cell": {"a": 5.301, "b": 12.978, "c": 5.304}, "sites": [["Li", "2a", 0, 0, 0], ["La", "4i", 0, 0.3619, 0], ["La", "4j", 0, 0.1373, 0.5], ["Co", "2c", 0.5, 0, 0.5], ["O", "4i", 0, 0.1804, 0], ["O", "4j", 0, 0.3212, 0.5], ["O", "8o", 0.2546, 0, 0.2556]], "relaxed_in": "r²SCAN+U (U = 2.3 eV on Co)", "starting_structure": "a calculated one from the Materials Project"}, "ground_state": {"method": "r²SCAN+U", "program": "our DFT code", "energy_above_hull_meV_per_atom": 0, "magnetic_order": "antiferromagnetic"}, "run_times": {"this_property": ["Our DFT code, r²SCAN+U single point with Bader charges (28 atoms, 120 k-points, spin-polarised): 42 s on 16 vCPUs (AMD EPYC)."]}}